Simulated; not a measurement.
{"material": "amorphous Y₂O₃", "defect": "Cl in place of O", "method": "These results are calculated by density functional theory, in the hybrid HSE06 unless a key names another functional. The film is modelled by 6 periodic cells, with no surface, which were chosen from 12 for a low energy and a wide gap. First the learned potential PET-MAD-S 1.6 quenched them from the melt at about 600 K/ps, with springs to keep hot anions from pairing. r²SCAN then aged each by keeping whichever of over 100 local disturbances lowered it, and r²SCAN+rVV10 relaxed it to zero stress. Plain r²SCAN then relaxed its atoms once more. Each site is a random O atom of a cell. The film only relaxes about the defect, and isn't melted or annealed with it, so an impurity that was there during growth may be bonded otherwise. Our plane-wave PAW DFT code relaxed each charge at fixed volume and spin, first in r²SCAN (500 eV) from distorted starts and from the neighbouring charges' structures, and then in HSE06 (450 eV) from the best of those, at the k-point (¼, ¼, ¼), with Γ too for the band edges. Spin–orbit coupling and zero-point motion are left out. Charged cells have Kumagai and Oba's correction, and vertical levels that of Gake et al., both in our own code, with the film's dielectric constants from perturbation theory in r²SCAN, at Γ in one to three of its cells.", "known_error": "In our tests, mostly on vacancies, H and main-group guests in oxides and nitrides, a site's thermodynamic level in HSE06 moved by 0.05 eV in VASP at the same structures (root mean square), by 0.2 in a cell four times as large, and by 0.2 with 60% more starts, which moved a mean of six sites by 0.1. Most hardly moved, and a few by 1 eV or more. Those starts moved HSE06's vertical levels by 0.4 eV, and formation energies in both HSE06 and r²SCAN by 0.2, apart from two sites in Si₃N₄. Where we compared them, HSE06's gaps of such cells lay from about 1.5 eV under measured ones (SiO₂ and AlN) to about 1 over (Nb₂O₅), so whether a level near an edge is in a real film's gap isn't settled.", "check_against_measurements": "In HSE06, eleven vertical levels in amorphous oxides were 0.9 eV from measured absorption, photoemission and detrapping energies (root mean square), which misses our bar of 0.6, though an absorption also has the attraction that these leave out. The error in a change was 1.2 eV, against 2.1 for predicting none. HSE06's thermodynamic levels in two silicate glasses failed against redox potentials in melts: under 80% of pairs were in order, and changes were worse than predicting none. A melt compensates each charge and these cells don't, and the errors follow the defect's charge, by about 1 eV for each unit.", "definitions": "A level is the Fermi level at which two relaxed charges are equal in energy, whatever barrier lies between them. A vertical level keeps the atoms of its first charge, and has no attraction between electron and hole. Each method's edges are its own highest filled and lowest empty levels of the same cell with nothing added. They can be tail states, and they and the film's own traps can lie on the miscoordinated atoms that a fast quench leaves. U is the level at which a charge gains an electron less that at which it loses one. It is given only at sites where every carrier is on or beside the defect, so its mean needn't be the difference of the mean levels. A carrier counts as spread if under about half of it lies in a sphere of 15 atoms' volume. So small a cell can't hold a shallow, hydrogen-like state. A state with no unpaired electron is spin-restricted. Each method has its own state of each charge, which is the lowest that it found, except that one with a spread carrier has to be 0.7 eV lower to count, and one with a carrier trapped elsewhere 0.5 eV. Charges that weren't tried can be lower, as the film itself can trap further carriers. A bond is any contact within 0.45 Å of the covalent radii's sum that no third atom bridges at over 80°. Formation energies have the Fermi level at the method's own valence edge, and exchange atoms with Cl₂ molecules and O₂ molecules. They leave out what the glass itself gained, where undoing the defect shows a gain. An atom's spin or share is that in its Voronoi cell.", "charges_tried": ["+1", "0", "−1"], "site": "3 of 6", "place_angstrom": [1.1, 4.23, 8.65], "bonds_of_the_O_that_was_there_in_r2scan": "Y at 2.28, Y at 2.28, Y at 2.34, Y at 2.47 Å", "the_host_cells_atoms_by_number_of_bonds_in_r2scan": {"O": {"3": 8, "4": 50, "5": 5}, "Y": {"5": 8, "6": 29, "7": 5}}, "structure_before_relaxing_made_from_the_r2scan_host": {"lattice_angstrom": [[11.461, 0.265, 0.094], [0.265, 11.883, 0.125], [0.094, 0.125, 11.383]], "positions_angstrom": {"O1": [6.71, 1.31, 3.44], "O2": [4.58, 6.41, 10.09], "O3": [4.72, 5.18, 1.33], "O4": [3.62, 2.58, 8.12], "O5": [1.41, 2.02, 0.9], "O6": [9.84, 6.15, 3.15], "O7": [6.94, 0.76, 10.71], "O8": [3.59, 11.79, 5.67], "O9": [6.37, 10.37, 5.08], "O10": [2.15, 11.18, 8.25], "O11": [0.48, 10.54, 5.51], "O12": [2.15, 4.86, 11.24], "O13": [4.15, 1.92, 2.2], "O14": [1.6, 4.61, 2.91], "O15": [4.21, 11.12, 2.87], "O16": [2.88, 2.6, 5.21], "O17": [5.67, 2.54, 5.7], "O18": [8.7, 9.06, 3.64], "O19": [7.42, 6.36, 9.62], "O20": [11.04, 9.71, 8.73], "O21": [11.28, 8.02, 6.42], "O22": [7.31, 3.06, 0.83], "O23": [10.63, 5.05, 0.71], "O24": [3.86, 7.91, 2.62], "O25": [1.41, 9.98, 10.68], "O26": [9.98, 2.4, 0.68], "O27": [8.78, 3.75, 6.61], "O28": [8.49, 0.6, 5.7], "O29": [8.32, 6.71, 6.5], "O30": [-0.27, 1.74, 9.38], "O31": [0.36, 8.18, 3.08], "O32": [2.91, 9.12, 5.62], "O33": [4.68, 5.31, 4.42], "O34": [1.42, 7.47, 0.61], "O35": [7.16, 11.08, 1.8], "O36": [1.02, 0.93, 3.74], "O37": [6.87, 3.22, 9.31], "O38": [7.2, 8.75, 0.53], "O39": [5.21, 5.1, 7.82], "O40": [10.17, 2.69, 3.69], "O41": [10.24, 11.42, 3.48], "O42": [10.7, 6.84, 9.01], "O43": [4.76, 9.11, 8.6], "O44": [5.89, 11.78, 7.91], "O45": [9.0, 0.25, 9.08], "O46": [8.81, 9.64, 6.3], "O47": [10.35, 11.24, 0.39], "O48": [10.15, 7.96, 0.41], "O49": [6.57, 7.58, 3.22], "O50": [7.8, 4.4, 3.88], "O51": [0.31, 1.78, 6.39], "O52": [4.58, 9.03, 11.45], "O53": [4.51, 3.21, 10.85], "O54": [9.44, 4.22, 9.52], "O55": [1.48, 11.01, 1.97], "O56": [2.05, 7.65, 8.48], "O57": [11.37, 4.82, 5.98], "O58": [4.24, 12.1, 10.81], "O59": [2.87, 5.96, 6.44], "O60": [7.75, 5.72, 1.06], "O61": [5.25, 7.91, 6.1], "O62": [7.92, 9.5, 9.15], "Y63": [11.04, 1.03, 2.0], "Y64": [9.46, 8.31, 7.87], "Y65": [5.46, 9.4, 2.04], "Y66": [8.03, 11.24, 3.84], "Y67": [7.23, 8.31, 5.23], "Y68": [8.01, 11.31, 7.62], "Y69": [7.66, 2.53, 5.04], "Y70": [4.81, 10.2, 6.58], "Y71": [10.77, 3.45, 7.81], "Y72": [10.59, 9.27, 4.7], "Y73": [9.08, 3.98, 2.0], "Y74": [9.42, 5.37, 5.15], "Y75": [1.3, 9.39, 7.14], "Y76": [3.5, 6.97, 0.63], "Y77": [10.61, 0.78, 5.13], "Y78": [6.14, 5.49, 2.93], "Y79": [0.55, 7.94, 10.06], "Y80": [7.42, 4.87, 7.98], "Y81": [0.34, 3.37, 10.84], "Y82": [11.73, 9.68, 1.36], "Y83": [3.05, 3.69, 1.46], "Y84": [4.22, 4.07, 6.13], "Y85": [2.85, 0.4, 1.17], "Y86": [11.43, 11.69, 9.73], "Y87": [4.18, 7.09, 7.9], "Y88": [8.35, 10.78, 11.15], "Y89": [3.31, 4.37, 9.44], "Y90": [0.86, 6.01, 7.26], "Y91": [8.53, 7.68, 1.98], "Y92": [6.23, 4.71, 11.03], "Y93": [2.33, 1.22, 7.0], "Y94": [0.31, 6.13, 2.0], "Y95": [6.3, 8.26, 10.08], "Y96": [3.45, 10.3, 9.93], "Y97": [6.14, 1.29, 1.32], "Y98": [5.28, 1.55, 9.31], "Y99": [0.92, 3.1, 4.39], "Y100": [3.65, 7.23, 4.65], "Y101": [4.55, 1.22, 4.29], "Y102": [9.39, 6.13, 10.63], "Y103": [8.68, 2.21, 10.31], "Y104": [2.3, 10.75, 4.1], "Cl105": [1.1, 4.23, 8.65]}}, "gap_in_hse06_ev": 5.29, "gap_in_r2scan_ev": 4.3, "levels": [{"charges": "+1/0", "above_valence_edge_in_hse06_ev": 5.2, "below_conduction_edge_in_hse06_ev": 0.09, "above_valence_edge_in_r2scan_ev": 4.36, "notes_on_hse06": ["Here the spin changes on the atoms beside the Cl, and hardly on the Cl itself."]}, {"charges": "0/−1", "above_valence_edge_in_hse06_ev": 5.03, "below_conduction_edge_in_hse06_ev": 0.26, "above_valence_edge_in_r2scan_ev": 4.13, "notes_on_hse06": ["Here the spin changes on the atoms beside the Cl, and hardly on the Cl itself."]}, {"charges": "+1/−1", "above_valence_edge_in_hse06_ev": 5.12, "below_conduction_edge_in_hse06_ev": 0.18, "above_valence_edge_in_r2scan_ev": 4.25}], "vertical_levels": [{"from_charge": "0", "to_charge": "+1", "above_valence_edge_in_hse06_ev": 3.22, "below_conduction_edge_in_hse06_ev": 2.07}], "u_by_charge_in_hse06_ev": {"0": -0.18}, "states_in_hse06": [{"charge": "+1", "unpaired_electrons": 0, "lowest_of_the_charges_tried_at_fermi_levels": "below 5.12 eV", "formation_energy_in_hse06_ev": -1.1, "formation_energy_in_r2scan_ev": -0.26, "correction_included_in_hse06_ev": 0.14, "bonds_of_the_added_Cl": "Y at 2.58, Y at 2.69, Y at 2.85, Y at 2.87, Y at 3.13 Å", "unpaired_electrons_tried_in_either_method": [0], "starts": {"HSE06": 1, "r²SCAN": 12}, "largest_force_ev_per_angstrom": 0.036, "relaxed_positions_of_atoms_that_moved_over_0.15_angstrom": {"O4": [3.78, 2.49, 8.2], "O7": [7.09, 0.67, 10.67], "O9": [6.26, 10.3, 4.93], "O12": [2.25, 4.64, 11.09], "O17": [5.59, 2.65, 5.64], "O21": [11.21, 8.17, 6.38], "O30": [0.36, 1.63, 9.32], "O37": [6.93, 3.35, 9.37], "O44": [6.07, 11.8, 7.86], "O45": [9.32, 0.95, 8.65], "O53": [4.74, 3.09, 10.98], "O54": [9.75, 4.05, 9.65], "O57": [11.37, 4.95, 5.76], "O59": [2.83, 6.1, 6.31], "O62": [8.02, 9.63, 9.27], "Y68": [8.17, 11.43, 7.67], "Y71": [10.37, 2.84, 7.89], "Y80": [7.3, 4.97, 7.92], "Y88": [8.35, 10.66, 11.35], "Y89": [3.71, 4.27, 9.54], "Y90": [0.77, 6.18, 6.97], "Y92": [6.37, 4.75, 11.14], "Y93": [2.25, 1.29, 7.13], "Y103": [8.6, 2.26, 10.47], "Cl105": [1.32, 4.04, 8.3]}}, {"charge": "0", "unpaired_electrons": 1, "carriers": "on or beside the defect", "formation_energy_in_hse06_ev": 4.11, "formation_energy_in_r2scan_ev": 4.1, "bonds_of_the_added_Cl": "Y at 2.65, Y at 2.85, Y at 2.89, Y at 3.04, Y at 3.18 Å", "atoms_with_most_spin": [{"atom": "Y90", "spin": 0.25, "from_the_added_atom_angstrom": 2.6, "bonds": "O at 2.12, O at 2.17, O at 2.18, O at 2.48, Cl at 2.65 Å"}, {"atom": "Y71", "spin": 0.2, "from_the_added_atom_angstrom": 3.0, "bonds": "O at 2.18, O at 2.26, O at 2.29, O at 2.31, O at 2.31, Cl at 3.04 Å"}, {"atom": "Y74", "spin": 0.14, "from_the_added_atom_angstrom": 4.9, "bonds": "O at 2.21, O at 2.23, O at 2.26, O at 2.33, O at 2.36, O at 2.55 Å"}], "other_minima": [{"uncorrected_energy_over_this_in_hse06_ev": -0.12, "unpaired_electrons": 1, "carriers": "some trapped elsewhere in the film"}], "unpaired_electrons_tried_in_either_method": [1], "starts": {"HSE06": 2, "r²SCAN": 20}, "largest_force_ev_per_angstrom": 0.006, "relaxed_positions_of_atoms_that_moved_over_0.15_angstrom": {"O2": [4.89, 6.33, 10.05], "O3": [4.88, 4.96, 1.3], "O4": [3.8, 2.33, 8.24], "O5": [1.62, 1.79, 0.86], "O7": [7.23, 0.64, 10.65], "O10": [2.07, 11.27, 8.36], "O12": [2.62, 4.63, 11.1], "O13": [4.15, 1.58, 2.3], "O14": [1.61, 4.25, 2.6], "O15": [4.08, 10.74, 2.88], "O17": [5.6, 2.73, 5.52], "O19": [7.83, 6.74, 9.23], "O20": [11.01, 9.82, 8.85], "O21": [11.25, 8.19, 6.56], "O22": [7.58, 2.82, 0.94], "O23": [10.82, 5.26, 0.68], "O24": [4.05, 7.46, 2.52], "O25": [1.4, 10.05, 10.86], "O26": [10.28, 2.61, 0.97], "O27": [8.54, 3.7, 6.64], "O30": [-0.14, 1.88, 9.7], "O31": [0.57, 8.16, 3.32], "O33": [4.42, 5.38, 4.38], "O34": [1.37, 7.31, 0.72], "O36": [0.87, 0.98, 3.77], "O37": [6.34, 3.51, 9.28], "O39": [5.11, 5.21, 7.64], "O40": [10.02, 3.0, 4.04], "O42": [10.84, 6.88, 9.06], "O43": [4.91, 9.11, 8.55], "O44": [6.1, 11.77, 7.81], "O45": [9.38, 0.89, 8.55], "O47": [10.25, 11.73, 0.25], "O48": [10.05, 8.61, 0.52], "O50": [7.65, 4.49, 3.79], "O51": [0.23, 1.9, 6.44], "O52": [4.49, 8.81, 11.41], "O53": [4.86, 2.74, 11.2], "O54": [9.08, 4.03, 9.65], "O56": [2.24, 8.1, 8.78], "O57": [11.66, 5.46, 5.03], "O58": [4.41, 11.77, 10.79], "O59": [2.72, 6.19, 6.43], "O60": [7.9, 5.67, 0.88], "O62": [8.04, 9.67, 9.28], "Y63": [11.16, 0.93, 1.98], "Y64": [9.35, 8.25, 8.0], "Y65": [5.42, 9.2, 1.98], "Y68": [8.21, 11.39, 7.65], "Y71": [10.25, 2.95, 7.97], "Y73": [9.15, 4.12, 2.08], "Y76": [3.51, 6.68, 0.5], "Y78": [5.94, 5.65, 3.02], "Y80": [7.31, 4.97, 7.93], "Y81": [0.63, 3.4, 11.13], "Y82": [11.87, 9.51, 1.53], "Y83": [3.29, 3.4, 1.45], "Y84": [4.09, 4.17, 6.05], "Y85": [2.95, 0.09, 1.12], "Y86": [11.59, 11.78, 9.74], "Y88": [8.48, 10.52, 11.34], "Y89": [4.09, 4.11, 9.48], "Y90": [0.6, 6.03, 6.9], "Y92": [6.52, 4.42, 11.26], "Y94": [0.4, 6.03, 2.4], "Y96": [3.41, 10.04, 9.9], "Y98": [5.42, 1.23, 9.36], "Y100": [3.5, 7.36, 4.65], "Y102": [9.49, 5.94, 10.5], "Y103": [9.05, 1.95, 10.72], "Y104": [2.26, 10.85, 4.22], "Cl105": [1.44, 4.05, 8.44]}}, {"charge": "−1", "unpaired_electrons": 0, "carriers": "on or beside the defect", "lowest_of_the_charges_tried_at_fermi_levels": "above 5.12 eV", "formation_energy_in_hse06_ev": 9.13, "formation_energy_in_r2scan_ev": 8.23, "correction_included_in_hse06_ev": -0.01, "bonds_of_the_added_Cl": "Y at 2.66, Y at 2.83, Y at 2.86, Y at 2.97, Y at 3.31 Å", "shortest_new_or_shortened_unbridged_contacts_between_the_films_cations": ["Y74–Y90 at 3.40 Å"], "other_minima": [{"uncorrected_energy_over_this_in_hse06_ev": -0.5, "unpaired_electrons": 0, "carriers": "some trapped elsewhere in the film"}, {"uncorrected_energy_over_this_in_hse06_ev": -0.16, "unpaired_electrons": 2, "carriers": "some trapped elsewhere in the film"}], "unpaired_electrons_tried_in_either_method": [0, 2], "starts": {"HSE06": 3, "r²SCAN": 30}, "largest_force_ev_per_angstrom": 0.04, "relaxed_positions_of_atoms_that_moved_over_0.15_angstrom": {"O2": [4.95, 6.32, 10.1], "O3": [4.84, 4.99, 1.37], "O4": [3.77, 2.39, 8.19], "O5": [1.62, 1.75, 0.77], "O7": [7.19, 0.68, 10.62], "O10": [2.05, 11.26, 8.36], "O12": [2.61, 4.71, 11.13], "O13": [4.13, 1.6, 2.28], "O14": [1.34, 4.07, 2.38], "O15": [4.08, 10.78, 2.89], "O16": [2.71, 2.6, 5.29], "O17": [5.52, 2.74, 5.44], "O19": [7.82, 6.81, 9.19], "O20": [11.0, 9.82, 8.82], "O21": [11.26, 8.2, 6.52], "O22": [7.54, 2.87, 0.91], "O23": [10.76, 5.3, 0.62], "O24": [3.96, 7.43, 2.58], "O25": [1.33, 10.08, 10.86], "O26": [10.23, 2.65, 0.96], "O27": [8.43, 3.75, 6.62], "O28": [8.42, 0.67, 5.55], "O29": [8.41, 6.77, 6.35], "O30": [-0.23, 1.94, 9.7], "O31": [0.83, 8.39, 3.38], "O33": [4.02, 5.29, 4.31], "O34": [1.35, 7.35, 0.72], "O36": [0.82, 1.06, 3.74], "O37": [6.3, 3.55, 9.31], "O39": [5.09, 5.22, 7.62], "O40": [9.95, 3.11, 4.05], "O44": [6.08, 11.82, 7.76], "O45": [9.33, 0.91, 8.54], "O47": [10.21, 11.76, 0.21], "O48": [10.03, 8.61, 0.53], "O50": [7.52, 4.57, 3.78], "O51": [0.21, 1.74, 6.51], "O52": [4.45, 8.83, 11.45], "O53": [4.79, 2.79, 11.2], "O54": [9.03, 4.09, 9.55], "O56": [2.26, 8.15, 8.83], "O57": [12.3, 5.97, 4.64], "O58": [4.39, 11.8, 10.75], "O59": [2.7, 6.15, 6.55], "O60": [7.91, 5.71, 0.81], "O61": [5.44, 8.01, 6.25], "O62": [8.02, 9.72, 9.25], "Y63": [11.19, 0.99, 1.95], "Y65": [5.37, 9.19, 2.04], "Y68": [8.19, 11.44, 7.61], "Y69": [7.56, 2.63, 4.89], "Y71": [10.25, 3.03, 7.88], "Y73": [9.08, 4.15, 2.06], "Y76": [3.49, 6.7, 0.49], "Y78": [5.68, 5.75, 3.18], "Y80": [7.27, 5.0, 7.97], "Y81": [0.6, 3.43, 11.16], "Y82": [11.83, 9.57, 1.52], "Y83": [3.24, 3.41, 1.46], "Y84": [4.01, 4.13, 6.07], "Y85": [2.96, 0.11, 1.1], "Y86": [11.54, 11.83, 9.7], "Y87": [4.14, 7.2, 7.78], "Y88": [8.45, 10.57, 11.32], "Y89": [4.05, 4.16, 9.47], "Y90": [0.58, 5.99, 6.84], "Y92": [6.45, 4.51, 11.29], "Y94": [0.37, 6.0, 2.29], "Y96": [3.36, 10.05, 9.91], "Y98": [5.39, 1.27, 9.34], "Y99": [0.82, 3.26, 4.4], "Y100": [2.71, 7.11, 4.48], "Y102": [9.45, 5.97, 10.43], "Y103": [9.03, 2.0, 10.66], "Cl105": [1.36, 4.07, 8.51]}}]}